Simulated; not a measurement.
{"formula": "C8H10N4NiO6S2", "space_group": "P-1", "property": "refractive index and optical absorption", "method": {"name": "r²SCAN+rVV10 by independent particles, moved to HSE06's gap, without excitons, local fields, phonons or spin–orbit coupling", "program": "dft", "known_error": "We have no test on magnets, and in our tests on 54 other crystals with direct gaps over 1.2 eV, it missed the refractive index measured below the gap by 3% on average."}, "notes": ["In a magnet one shift for all transitions is crude, and those within an ion's own shell, which colour many such crystals, are missing. Local fields would lower the index and the absorption most for light polarised perpendicular to its chains.", "The onsets share the error of HSE06's gap. In our tests on 44 magnetic insulators of 3d metals, HSE06 missed the measured gap, mostly an edge of absorption, by 0.7 eV on average, and was usually too wide.", "Coordinates of k are in the reciprocal axes of the conventional cell.", "The remaining notes are on the crystal's structure and ground state.", "Without a U, the gap in r²SCAN+rVV10 of a compound with moments on an open d shell can be several times too narrow.", "r²SCAN+rVV10 can choose the wrong magnetic order, or give one to a crystal that really has none."], "caution": "The crystal's structure or ground state is in some doubt; see the notes after the results.", "values": {"refractive_index_at_long_wavelengths": 1.86, "electronic_permittivity": 3.46, "refractive_index_at_589_nm": 1.91, "refractive_index_at_589_nm_by_polarisation": {"at 60° from b": 1.59, "at 32° from a": 2.02, "at 45° from c": 2.09}, "birefringence_at_long_wavelengths": 0.446, "birefringence_at_589_nm": 0.501, "abbe_number": 22, "onset_of_direct_absorption_at_1_per_μm_eV": 3.84, "onset_above_band_gap_eV": 0.25, "onset_of_direct_absorption_at_10_per_μm_eV": 4.52, "direct_absorption_at_589_nm_per_μm": 0, "efficiency_of_an_ideal_solar_cell_0.5_μm_thick_by_direct_absorption_percent": 0.3}, "structure": {"cell": {"a": 6.906, "b": 6.887, "c": 7.143, "alpha": 91.32, "beta": 104.16, "gamma": 114.19}, "sites": [["Ni", "1a", 0, 0, 0], ["C", "2i", 0.1091, 0.8006, 0.6556], ["C", "2i", 0.1833, 0.6509, 0.7294], ["C", "2i", 0.2609, 0.8027, 0.3833], ["C", "2i", 0.3102, 0.5899, 0.6379], ["O", "2i", -0.0042, 0.1174, 0.2715], ["O", "2i", 0.2321, 0.2917, 0.9896], ["O", "2i", 0.399, 0.4653, 0.7], ["N", "2i", 0.149, 0.8665, 0.4812], ["N", "2i", 0.3447, 0.6698, 0.467], ["H", "2i", 0.0884, 0.9709, 0.4149], ["H", "2i", 0.1536, 0.5911, 0.8627], ["H", "2i", 0.2924, 0.3328, 0.8773], ["H", "2i", 0.3548, 0.3644, 0.1065], ["H", "2i", 0.4379, 0.6214, 0.4007], ["S", "2i", 0.2991, 0.888, 0.1699]], "relaxed_in": "r²SCAN+rVV10", "starting_structure": "a measured one from the Crystallography Open Database"}, "ground_state": {"method": "r²SCAN+rVV10", "program": "dft", "energy_above_hull_meV_per_atom": 128, "magnetic_order": "ferromagnetic", "kind_of_order_is_decided_in_this_method": false}, "notes_on_the_results": {"notes": ["Every transition is moved up by 1.43 eV, which makes the least direct gap 3.63 eV, as in HSE06. The band gap in HSE06 is 3.58 eV, and without phonons nothing is absorbed between the two.", "The transition across r²SCAN+rVV10's least direct gap, at the zone-boundary point k = (0.5, −0.5, 0), is forbidden or nearly so: its Kane energy 2|p|²/m is under 0.01 eV. The first transition at that point whose mean Kane energy is 1 eV or more lies 0.87 eV higher.", "Some polarisation reaches 1 per μm at 3.77 eV, and at 4.60 eV all of them do, a spread of 0.83 eV. The first polarisation lies at 17° from c and the last at 43° from b, 83° apart.", "Up to 11 eV, the mean ε₂, smoothed, has peaks of 2.9 at 4.7 eV, 4.0 at 5.6 eV and 2.3 at 10.2 eV.", "The remaining notes are on the crystal's structure and ground state.", "The magnetic order is undecided, since the lowest states are too close to rank with confidence.", "The gap depends on the order: in r²SCAN+rVV10 and on the same k-points, another state, with opposed spins and no net moment, has a gap that is 0.06 eV wider."]}, "run_times": {"this_property": ["HSE06 single point with band energies (31 atoms, 3×3×3 k-mesh, bands at 7 k-points, spin-polarised): 64 s on 16 vCPUs (AMD EPYC).", "r²SCAN+rVV10 single point with independent-particle optics, 2 runs (31 atoms, 160 k-points, spin-polarised): 80 s (1 k-point for the optics, 46 empty bands) and 19 min (79 empty bands) on 16 vCPUs (AMD EPYC).", "Together these used 5.7 vCPU-hours."]}}